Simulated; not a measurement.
{"formula": "La6RuBr10", "space_group": "P-1", "property": "spin–orbit splittings at the band edges", "method": {"name": "r²SCAN with spin–orbit coupling", "program": "dft", "known_error": "In our tests on 11 semiconductors with no atom heavier than tellurium, r²SCAN's split-off energies were typically 5% under the measured ones (in Carrier and Wei, arXiv:cond-mat/0403409), while its gaps are usually too narrow, and its spin splittings have had only one test against measurement (Sakano et al., arXiv:1205.3005)."}, "notes": ["The bands, and so the gap, were made self-consistent with spin–orbit coupling, with no atom moved.", "The crystal has an inversion, which with time reversal keeps every level twofold, so no band's spins are split.", "Coordinates of k are in the reciprocal axes of the conventional cell."], "caution": "The crystal's structure or ground state is in some doubt; see the notes after the results.", "structure": {"cell": {"a": 7.866, "b": 9.136, "c": 9.917, "alpha": 118.95, "beta": 106.77, "gamma": 98.75}, "sites": [["La", "2i", 0.0009, 0.8427, 0.6513], ["La", "2i", 0.1166, 0.7672, 0.0383], ["La", "2i", 0.3989, 0.2534, 0.1766], ["Ru", "1a", 0, 0, 0], ["Br", "2i", 0.1306, 0.8767, 0.3849], ["Br", "2i", 0.1556, 0.5747, 0.7032], ["Br", "2i", 0.2694, 0.4648, 0.0431], ["Br", "2i", 0.4312, 0.3146, 0.5129], ["Br", "2i", 0.4473, 0.0483, 0.8307]], "relaxed_in": "r²SCAN+rVV10", "starting_structure": "a guess, made by putting other elements into another crystal's structure, and relaxing or resizing it with learned potentials"}, "values": {"r²SCAN_gap_without_the_coupling_eV": 0.36, "r²SCAN_gap_with_the_coupling_eV": 0.36, "valence_top_at": "zone-boundary point k = (0.5, 0, −0.5)", "conduction_bottom_at": "near k = (0.12, 0.04, 0.08)", "valence_spin_splitting_meV": 0, "valence_spin_splitting_coefficient_α_eV_Å": 0, "conduction_spin_splitting_meV": 0, "conduction_spin_splitting_coefficient_α_eV_Å": 0}, "ground_state": {"method": "r²SCAN+rVV10", "program": "dft", "energy_above_hull_meV_per_atom": 5, "magnetic_order": "none"}, "notes_on_the_results": {"notes": ["Without the coupling, neither edge is a threefold level that lies clear of the other bands, so no split-off energy is given.", "The remaining notes are on the crystal's structure and ground state.", "The crystal's relaxation moved far from the starting structure.", "In r²SCAN+rVV10, a gap as narrow as this crystal's is often half the real one, or less."]}, "run_times": {"this_property": ["r²SCAN single point (17 atoms, 3×3×3 k-mesh): 51 s on 4 vCPUs (Intel Xeon).", "r²SCAN single point (17 atoms, 80 k-points): 23 s on 16 vCPUs (Intel Xeon).", "r²SCAN single point with band energies, 3 runs (17 atoms, 48 k-points): from 23 s (bands at 15 k-points) to 50 s (bands at 180 k-points) on 16 vCPUs (Intel Xeon), summing to 1.8 min.", "r²SCAN+SOC single point with band energies (17 atoms, 36 k-points, with a search for the band edges over many further k-points): 50 s on 16 vCPUs (Intel Xeon).", "Together these used 51 vCPU-minutes."]}}